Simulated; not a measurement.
{"material": "amorphous SiO₂/largely crystalline HfO₂ with an oxide layer of 75% Ge and 25% Dy", "family": "dipole layers between amorphous silica and largely crystalline hafnia", "design": {"dopant": "Dy", "codopant": "Ge", "share": 75}, "added_cations_1e14_per_cm2": {"Dy": 1.81, "Ge": 5.44}, "method": "Learned potentials made this structure. NEP89 quenched the two films, and PET-MAD relaxed them, and then, with every mass set to 25 u, melted the middle of the stack at 5000 K, held it at 3200 K for 4.5 ps, cooled it to 1400 K in 9 ps and then to 100 K, and relaxed it. r²SCAN in our DFT code at 500 eV (PAW, Γ point, dipole correction) then relaxed it for up to 12 steps, towards 0.12 eV/Å. Atoms tagged 0 stayed where the potentials put them, and those tagged 2 moved as one body. The undoped stacks' and crystalline oxides' values were calculated beforehand in our DFT code, with the same PAW files. A threshold shift is the vacuum step of a blank, which is the same stack with a layer of HfO₂, less this stack's. The learned potential is poor for open 4f shells, so it melted Y in place of Dy, and only the DFT relaxation tells the two apart. There Dy is trivalent, with its 4f electrons held in the core, so their levels are left out of the gap.", "check_against_measurements": "This method missed its check: for six elements, differences between mean shifts were 0.32 V off, where 0.25 was allowed and predicting no change gives 0.44. That supports a large change's direction, and not its size. The other quantities are unchecked. Measured with Dy alone, in other stacks: about −0.25 V from a 1 nm cap, of which an unknown share reached the interface (Van Elshocht et al., Journal of Vacuum Science and Technology B 27, 209, 2009). No measured shift was compared for Ge.", "limits": "There is no silicon channel, gate metal or fixed charge, and the layer was put at the interface by hand. The potentials have no explicit long-range electrostatics. PET-MAD's energies favour large dipoles more than r²SCAN's do, so it probably exaggerates differences between layers. The slab's free faces can set its gap. The melt's height is fixed by an assumed volume for each oxide, which the added thickness mostly repeats.", "note": "This is one small glass. Its step scatters from glass to glass by 0.6 to 1.2 V, depending on the layer, so only the mean of many is a prediction. A state's shares are as our DFT code divides it among the atoms, and another division would give other shares.", "caution": "Some of these results are doubtful; see the notes after them.", "zero_of_the_shifts": "The blank only adds HfO₂ to HfO₂, which should shift nothing, yet its vacuum step lies 0.26 ± 0.05 V from that of the stack with no layer, for an unknown cause. So the zero of these shifts is unsure by about that much, and those from the blank were mostly more negative than the measured ones. This layer's mean shift is negative from the blank and positive from the stack with no layer, so the calculation doesn't show which way it moves a threshold.", "threshold_shift_of_all_cells_V": {"mean": -0.14, "standard_error": 0.072, "cells": 127, "mean_from_the_stack_with_no_layer": 0.128}, "r2SCAN": {"vacuum_step_hafnia_less_silica_eV": -1.274, "slab_gap_eV": 4.009, "highest_filled_state_shares": {"O": 0.95, "Si": 0.0, "Hf": 0.05, "Ge": 0.0, "Dy": 0.0}, "lowest_empty_state_shares": {"O": 0.53, "Si": 0.01, "Hf": 0.24, "Ge": 0.21, "Dy": 0.01}, "threshold_shift_V": -0.144, "largest_force_left_eV_per_angstrom": 0.103, "dopants": {"Dy": {"effective_coordination_number": 5.41, "oxygen_bond_angstrom": 2.283, "share_of_its_oxygens_on_Si": 0.3, "share_of_its_oxygens_on_Hf": 0.6}, "Ge": {"effective_coordination_number": 4.35, "oxygen_bond_angstrom": 1.788, "share_of_its_oxygens_on_Si": 0.17, "share_of_its_oxygens_on_Hf": 0.75}}, "Si_O_Si_bridges": 44, "oxygens_on_one_Si": 8, "O_O_bonds": 0}, "structure_from_the_learned_potentials": {"cell_angstrom": [10.5, 10.5, 29.0], "elements": "O O O O O O Si O O O O O Si Si O O Si O O Si O O Si Si O O O Si O Si Si O O O O O Si O O O Si O O Si Si Si O Si Si Si Si Si O O Si Si O O O O O Si O O Si O O O O O O O Hf O Hf Hf O Hf Hf Hf O Hf O O O O O O O Hf Hf O Hf Hf O O O O Hf O O O Hf O O O O Hf O O O O O Hf O O O Hf Hf Hf O Hf O O O Hf Hf O O O O O O O O O O Hf Hf O O O Hf O O O O O Ge O Dy Dy O Ge O O O Ge Ge Ge O O O O O Ge O", "tags": "11011101000011110100001111110101011001101010001011111001111110011000000121112121222212212121211121221121211211122111211112222122112212222121112211111111111111111111111", "positions_angstrom": [[5.364, 1.612, 12.942], [1.784, 0.473, 12.388], [5.738, 10.232, 6.207], [5.424, 7.456, 13.641], [3.12, 5.2, 13.179], [2.975, 1.712, 14.428], [6.43, 6.566, 7.435], [1.377, 5.503, 11.445], [1.25, 0.537, 7.32], [0.655, 1.933, 5.199], [3.642, 8.702, 6.645], [6.142, 5.999, 8.957], [7.17, 4.679, 12.759], [5.037, 6.715, 9.95], [10.079, 1.259, 8.972], [4.276, 0.774, 10.675], [0.728, 7.141, 7.836], [2.245, 1.827, 9.354], [9.621, 7.134, 5.289], [8.644, 1.46, 8.174], [10.139, 5.967, 7.593], [3.02, 0.403, 5.527], [4.153, 4.661, 12.064], [7.749, 10.123, 12.419], [7.423, 6.111, 12.034], [6.198, 9.758, 12.691], [9.743, 6.742, 11.35], [1.528, 4.852, 12.942], [0.461, 9.756, 5.094], [5.185, 8.498, 12.461], [0.999, 1.764, 8.356], [4.264, 5.568, 10.757], [2.16, 6.698, 7.184], [0.97, 7.25, 9.426], [5.972, 2.643, 10.631], [4.944, 6.432, 6.72], [1.363, 0.512, 5.703], [7.978, 2.479, 9.254], [8.327, 8.752, 11.778], [7.773, 0.113, 7.948], [3.244, 0.536, 9.47], [8.379, 9.39, 5.777], [7.99, 3.518, 11.917], [7.14, 9.61, 6.834], [4.124, 10.233, 6.584], [3.674, 7.267, 7.356], [0.423, 1.316, 14.461], [10.28, 2.947, 6.184], [0.781, 6.951, 10.992], [8.566, 7.233, 12.296], [2.299, 9.543, 11.698], [4.779, 2.048, 11.487], [1.298, 3.216, 12.932], [0.056, 8.493, 7.24], [9.87, 8.713, 5.788], [1.617, 1.705, 13.443], [9.23, 0.633, 16.445], [1.33, 8.247, 11.838], [8.76, 7.221, 13.924], [0.611, 5.627, 14.014], [7.896, 0.899, 11.416], [9.252, 5.818, 6.237], [8.962, 2.128, 6.722], [5.495, 7.875, 10.972], [7.549, 2.38, 10.82], [9.746, 4.379, 5.593], [3.961, 7.389, 8.951], [6.796, 8.162, 7.498], [7.65, 5.815, 6.642], [4.055, 0.388, 8.078], [0.745, 3.134, 7.5], [2.402, 9.788, 10.077], [5.14, 6.698, 22.376], [10.386, 8.651, 15.443], [3.297, 2.731, 16.453], [5.316, 5.636, 18.593], [5.139, 2.814, 23.849], [6.806, 8.427, 19.846], [3.389, 4.11, 23.479], [3.456, 3.044, 19.783], [1.64, 2.815, 23.851], [6.89, 9.361, 23.477], [10.39, 0.331, 22.091], [6.889, 2.86, 21.895], [1.256, 2.214, 17.087], [5.142, 8.066, 23.847], [5.139, 0.006, 23.901], [9.725, 4.944, 18.874], [3.387, 2.859, 21.894], [3.286, 6.0, 16.248], [3.389, 9.361, 23.477], [8.493, 9.518, 19.951], [6.887, 4.11, 23.479], [1.659, 0.586, 18.464], [3.402, 6.592, 18.263], [10.032, 7.462, 18.307], [3.389, 0.332, 22.087], [8.572, 6.01, 16.559], [8.637, 6.696, 22.377], [10.393, 8.111, 21.89], [9.378, 3.338, 15.982], [8.432, 1.738, 20.17], [10.39, 9.358, 23.478], [1.849, 9.383, 19.56], [3.39, 5.583, 22.09], [2.749, 4.263, 15.501], [5.328, 1.635, 20.114], [1.639, 6.696, 22.375], [8.452, 6.955, 20.226], [2.023, 4.3, 19.56], [4.902, 9.492, 20.233], [8.64, 8.065, 23.848], [8.639, 0.007, 23.906], [6.909, 3.061, 19.768], [7.191, 4.71, 18.508], [6.577, 10.131, 18.468], [10.39, 2.858, 21.897], [8.372, 0.593, 18.524], [10.35, 8.663, 19.833], [0.999, 5.71, 18.731], [4.155, 9.226, 17.943], [5.14, 1.447, 22.376], [3.39, 8.11, 21.892], [1.639, 5.256, 23.902], [5.139, 5.256, 23.904], [10.196, 6.675, 15.434], [1.639, 1.446, 22.378], [8.641, 2.816, 23.852], [1.229, 6.061, 16.745], [5.183, 4.22, 20.078], [8.636, 5.256, 23.905], [6.888, 5.582, 22.089], [1.538, 7.021, 20.218], [6.893, 8.111, 21.891], [1.639, 8.065, 23.846], [6.892, 0.334, 22.089], [1.64, 0.006, 23.904], [3.383, 8.087, 19.729], [10.388, 4.11, 23.481], [4.726, 10.119, 15.218], [5.154, 6.954, 20.203], [3.218, 7.825, 15.543], [8.641, 1.448, 22.38], [10.387, 5.583, 22.091], [10.309, 10.486, 18.695], [3.682, 9.152, 12.442], [6.891, 7.17, 18.263], [3.633, 3.166, 11.633], [8.536, 6.217, 18.46], [5.35, 5.764, 16.468], [6.797, 7.064, 15.226], [7.354, 3.819, 16.31], [4.042, 3.959, 17.843], [4.972, 0.218, 18.934], [1.977, 1.607, 20.159], [7.199, 2.186, 17.956], [7.437, 4.78, 14.347], [8.971, 9.682, 15.311], [10.365, 1.974, 15.963], [3.495, 9.362, 16.256], [5.188, 2.349, 15.678], [5.581, 4.415, 12.722], [3.73, 1.37, 18.232], [2.142, 10.348, 16.598], [8.558, 10.47, 13.79], [4.708, 1.179, 14.453], [7.599, 8.922, 15.992]]}, "structure_after_r2SCAN": {"cell_angstrom": [10.5, 10.5, 29.0], "elements": "O O O O O O Si O O O O O Si Si O O Si O O Si O O Si Si O O O Si O Si Si O O O O O Si O O O Si O O Si Si Si O Si Si Si Si Si O O Si Si O O O O O Si O O Si O O O O O O O Hf O Hf Hf O Hf Hf Hf O Hf O O O O O O O Hf Hf O Hf Hf O O O O Hf O O O Hf O O O O Hf O O O O O Hf O O O Hf Hf Hf O Hf O O O Hf Hf O O O O O O O O O O Hf Hf O O O Hf O O O O O Ge O Dy Dy O Ge O O O Ge Ge Ge O O O O O Ge O", "tags": "11011101000011110100001111110101011001101010001011111001111110011000000121112121222212212121211121221121211211122111211112222122112212222121112211111111111111111111111", "positions_angstrom": [[5.348, 1.616, 12.884], [1.661, 0.417, 12.265], [5.738, 10.232, 6.207], [5.356, 7.422, 13.584], [3.04, 5.164, 13.125], [2.887, 1.624, 14.258], [6.43, 6.566, 7.435], [1.332, 5.465, 11.351], [1.25, 0.537, 7.32], [0.655, 1.933, 5.199], [3.642, 8.702, 6.645], [6.142, 5.999, 8.957], [7.101, 4.655, 12.681], [5.031, 6.708, 9.941], [10.076, 1.26, 8.97], [4.251, 0.738, 10.668], [0.728, 7.141, 7.836], [2.237, 1.806, 9.361], [9.621, 7.134, 5.289], [8.644, 1.46, 8.174], [10.139, 5.967, 7.593], [3.02, 0.403, 5.527], [4.098, 4.636, 12.02], [7.67, 10.074, 12.317], [7.331, 6.054, 11.887], [6.125, 9.743, 12.671], [9.686, 6.706, 11.32], [1.452, 4.796, 12.841], [0.461, 9.756, 5.094], [5.112, 8.483, 12.428], [0.999, 1.764, 8.356], [4.239, 5.57, 10.741], [2.16, 6.698, 7.184], [0.944, 7.264, 9.417], [5.931, 2.634, 10.551], [4.944, 6.432, 6.72], [1.363, 0.512, 5.703], [7.975, 2.502, 9.224], [8.197, 8.698, 11.643], [7.773, 0.113, 7.948], [3.226, 0.508, 9.456], [8.379, 9.39, 5.777], [7.933, 3.474, 11.884], [7.14, 9.61, 6.834], [4.124, 10.233, 6.584], [3.674, 7.267, 7.356], [0.308, 1.312, 14.312], [10.28, 2.947, 6.184], [0.721, 6.922, 10.961], [8.449, 7.192, 12.193], [2.235, 9.495, 11.635], [4.75, 2.042, 11.428], [1.229, 3.168, 12.777], [0.056, 8.493, 7.24], [9.87, 8.713, 5.788], [1.514, 1.657, 13.303], [9.119, 0.568, 16.282], [1.269, 8.207, 11.813], [8.605, 7.196, 13.821], [0.5, 5.563, 13.883], [7.808, 0.858, 11.331], [9.252, 5.818, 6.237], [8.962, 2.128, 6.722], [5.463, 7.888, 10.946], [7.502, 2.36, 10.767], [9.746, 4.379, 5.593], [3.961, 7.389, 8.951], [6.796, 8.162, 7.498], [7.65, 5.815, 6.642], [4.055, 0.388, 8.078], [0.745, 3.134, 7.5], [2.391, 9.736, 10.019], [4.922, 6.569, 22.169], [10.296, 8.541, 15.34], [3.11, 2.603, 16.282], [5.089, 5.494, 18.41], [4.922, 2.685, 23.642], [6.586, 8.301, 19.636], [3.172, 3.981, 23.272], [3.243, 2.912, 19.595], [1.422, 2.685, 23.645], [6.674, 9.232, 23.27], [10.172, 0.202, 21.884], [6.672, 2.731, 21.688], [1.065, 2.147, 16.947], [4.925, 7.937, 23.64], [4.922, -0.123, 23.694], [9.505, 4.791, 18.723], [3.17, 2.73, 21.687], [3.091, 5.882, 16.04], [3.172, 9.231, 23.27], [8.286, 9.359, 19.73], [6.67, 3.981, 23.272], [1.436, 0.47, 18.263], [3.209, 6.47, 18.053], [9.834, 7.321, 18.144], [3.172, 0.203, 21.88], [8.404, 5.916, 16.416], [8.42, 6.567, 22.17], [10.176, 7.981, 21.684], [9.17, 3.28, 15.816], [8.21, 1.584, 19.975], [10.173, 9.229, 23.271], [1.656, 9.256, 19.329], [3.174, 5.454, 21.883], [2.514, 4.121, 15.348], [5.122, 1.501, 19.925], [1.422, 6.567, 22.168], [8.195, 6.8, 20.025], [1.831, 4.189, 19.424], [4.675, 9.361, 20.05], [8.423, 7.936, 23.641], [8.422, -0.122, 23.699], [6.708, 2.924, 19.57], [6.974, 4.584, 18.313], [6.356, 10.015, 18.289], [10.173, 2.729, 21.69], [8.163, 0.452, 18.323], [10.166, 8.546, 19.637], [0.776, 5.555, 18.568], [3.951, 9.099, 17.748], [4.924, 1.318, 22.169], [3.174, 7.98, 21.685], [1.422, 5.127, 23.695], [4.922, 5.127, 23.697], [10.033, 6.57, 15.302], [1.422, 1.317, 22.172], [8.424, 2.686, 23.645], [1.042, 5.931, 16.596], [4.978, 4.08, 19.888], [8.419, 5.127, 23.698], [6.671, 5.453, 21.882], [1.329, 6.898, 20.019], [6.676, 7.982, 21.684], [1.422, 7.935, 23.639], [6.675, 0.205, 21.882], [1.423, -0.124, 23.697], [3.173, 7.956, 19.519], [10.171, 3.981, 23.274], [4.598, 10.036, 15.105], [4.946, 6.823, 19.998], [3.008, 7.725, 15.361], [8.424, 1.318, 22.173], [10.17, 5.453, 21.884], [10.103, 10.361, 18.534], [3.61, 9.137, 12.406], [6.673, 7.053, 18.031], [3.593, 3.149, 11.56], [8.331, 6.081, 18.288], [5.14, 5.622, 16.279], [6.657, 7.011, 15.227], [7.118, 3.704, 16.142], [3.817, 3.844, 17.669], [4.752, 0.088, 18.753], [1.761, 1.478, 19.953], [7.007, 2.058, 17.764], [7.367, 4.801, 14.255], [8.903, 9.592, 15.19], [10.192, 1.946, 15.801], [3.305, 9.266, 16.062], [5.06, 2.273, 15.565], [5.516, 4.363, 12.681], [3.526, 1.246, 18.055], [1.981, 10.303, 16.375], [8.523, 10.38, 13.665], [4.621, 1.093, 14.336], [7.53, 8.883, 15.923]]}, "notes_on_the_results": {"known_limit": "Where our DFT code holds a lanthanide's 4f shell in the core, it uses pslibrary's PAW files with an added f projector. That projector was set by agreement with VASP, so a repeat in VASP isn't wholly independent. "}, "run_times": ["melt and quench of 2 cells with the learned potential PET-MAD, 64 runs (167 atoms): 2,056 to 4,812 s each on 4 vCPUs (AMD EPYC, Intel Xeon).", "r²SCAN relaxation in our DFT code, 127 runs (167 atoms): 103 to 2,742 s each on 16 vCPUs (AMD EPYC, Intel Xeon).", "HSE06 single point in our DFT code, 4 runs (167 atoms): 572 to 2,752 s each on 16 vCPUs (AMD EPYC, Intel Xeon)."]}